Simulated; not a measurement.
{"film": "amorphous In–Ga–Zn oxide (In:Ga:Zn = 1:2:1)", "defect": "one H in an oxygen vacancy", "series": "Single H atoms in oxygen vacancies in amorphous In–Ga–Zn oxide (In:Ga:Zn = 1:2:1), from site to site", "method": "Plane-wave PAW DFT in our DFT code, at the one k-point (¼, ¼, ¼) and at the film's own fixed lattice. r²SCAN found the structures, with the middle of a smooth cutoff at 330 eV in the searches and then at 540 eV. HSE06, DD-PBE0 and HISS are single points at those structures, at 510 eV. DD-PBE0 has 1/ε∞ = 0.287 of exact exchange, by the film's calculated ε∞, and HISS is a double range-separated hybrid. An even number of electrons was relaxed without spin, and then tested for a lower magnetic state in r²SCAN, but in the hybrids only at saddles with a narrow gap. \"HSE06, relaxed\" is no single point, but has each structure converged again in HSE06. At each charge DFT relaxed starting structures about the site, and for a full shell that stayed there a learned potential proposed more. The lowest form at the site was taken, which needn't be the lowest in the cell. Where hops were searched, it then settled, step by step, into any lower minimum that it reaches with its electrons kept, either over less than 0.2 eV or, if that minimum is no hop away, by a way no higher than its lowest hop. Values are for the settled form unless they say otherwise. Only forms with the H on metal were searched, and a hydroxyl beside trapped electrons may lie lower. Further electrons count as the defect's if a metal within 4.2 Å of the H has a good share of them, so their trap may be a new bond beside it. Some starts at −1 moved metals or an O by 1 to 3 Å to make room for one, and how fast such a form arises is unknown. The learned potential followed up only the first round of those starts, and only where that gave a new or lower form. A formation energy has the Fermi level at the conduction edge, counts O from ½O₂ and H from ½H₂ at rest, and has Kumagai and Oba's correction for a charge's images. A level (q/q′) is the Fermi level at which those charges tie. Levels are counted from the same method's conduction edge in the perfect cell, with its atoms at rest, so a negative one is in the gap and a positive one in the band. That edge is at Γ, from a 2×2×2 mesh. Electrons that spread over more than a quarter of the atoms are the band's, and give no value. Atoms' shares and charges, lengths and harmonic wavenumbers are r²SCAN's. A free energy adds the ideal gas and three modes for each atom that comes or goes, and no other change in the film's vibrations or edges. To see whether the glass itself had relaxed, each full shell's form was undone, with any missing O put back in the best of up to 25 holes. A form one hop away wasn't, and may include such a gain. It's the end of one of the lowest few hops, and others may end lower. In, Ga and Zn count as bonded to O within 2.65, 2.35 and 2.5 Å, and to H within 2.45, 2.2 and 2.25. A bond to O is broken or made if it passes that by 0.15 Å on both sides. Coordinates are in Å from the O, the vacant site, the H or the middle of two H.", "film's_making": "The film is modelled by 8 cubic, periodic and stoichiometric cells of 171 atoms, with no surface and no hydrogen of their own. A learned potential cooled each from a melt, at 10 K/ps from 1,900 to 700 K, at no pressure. r²SCAN relaxed the cells to zero pressure, though a cube keeps a shear stress of about 1 GPa, and aged them: it put a vacancy (neutral, and +2) or a proton at each O, or a hydride beside each metal atom, relaxed, undid that and relaxed again, and kept any form that was over 0.04 eV lower with no O–O or metal–metal bond. A wider search can still find lower ones. A sputtered or ALD film isn't made so, and its structure may differ.", "known_errors": "At 34 sites r²SCAN's search was repeated with twice the effort and another seed. Of their 60 forms, 49 kept their energy within 0.05 eV. Seven came out lower, by up to 0.4 eV (about 30% of r²SCAN's gap), and four higher, by up to 0.75. Forms in five compositions were relaxed again in cells eight times as large, in r²SCAN at the lower cutoff and with no new search. Some bare vacancies then gave their electrons to the band, and fell by 0.4 to 1.5 eV (30% of r²SCAN's gap or more), so the small cell can hold forms that a film wouldn't. They were all three neutral ones whose filled level lay within 0.3 eV of the conduction edge, three of 13 from there to 0.7, and seven of nine at +1 within 0.6, but none of 13 deeper forms. With electrons kept at the defect, 39 levels moved by 0.05 eV (root mean square; 4% of that gap), and 81 formation energies by 0.06, but 20 others, in which more than five atoms move over 0.5 Å, by 0.18 (15%). At the same structures, 16 r²SCAN levels differed in VASP by 0.04 eV, and 40 formation energies by 0.07 (root mean squares; 3 and 5% of the gap). From each method's conduction edge, 29 levels lay on average 0.57 eV higher in r²SCAN than in the RPA with G₀W₀'s edge, and 0.40 higher in HSE06 (19 and 14% of G₀W₀'s gap). DD-PBE0's and HISS's differed from the RPA's by 2 and 5% of it (root mean squares), though their gaps are 17% wider. Those tests were made before starts that rearrange the film were added at −1. With about twice the starts, that form's energy then stayed within 0.05 eV at 11 of 16 sites, fell at two, by up to 0.7 eV (about half of r²SCAN's gap), and rose at three, by up to 0.5. In cells eight times as large, 20 forms with two electrons trapped beside one H were relaxed again too. Five of the nine whose filled level lay over r²SCAN's conduction edge or within 0.3 eV of it gave them to the band, but none of 11 deeper ones. With their electrons kept, their levels moved by 0.05 eV (root mean square; 3% of r²SCAN's gap). ", "lab_check": "We found no measured thermodynamic level or formation energy of this defect in an amorphous film, so those and their trends with composition are unchecked. In crystalline ZnO, r²SCAN makes H on an O site a shallow donor, as is observed. Five of hydrogen's harmonic wavenumbers in crystalline ZnO and In₂O₃ were 5.3% from measured ones in r²SCAN (root mean square, with the stretches' anharmonicity taken out), which just misses our bar of 5%. This defect's two were 8% low and 5% high. HSE06's gap of amorphous InGaZnO₄ is 21% under measured ones, and DD-PBE0's and HISS's are 8 to 9% over.", "cell": {"atoms": "In18 Ga36 Zn18 O99", "side_Å": 12.93, "film's_density_g/cm³": 5.66}, "site": "cell 8, site 113 (Ga2Zn), an O that was chosen at random, apart from its cell's others", "that_O_in_the_perfect_film": {"its_metals_(and_how_many_O_each_has)": "Ga at 1.84 Å (4 O), Zn at 1.88 Å (4 O), Ga at 1.88 Å (4 O)", "Bader_charge_e": -1.3, "electron's_potential_energy_over_the_mean_at_O_eV": -0.23, "atoms_within_3.5_Å_xyz": "O 0.00 0.00 0.00; Ga -0.37 1.45 -1.06; Zn -1.34 -1.30 -0.20; Ga 1.77 -0.40 0.50; O 2.34 -0.79 -1.16; O 2.12 1.06 1.58; O -1.08 0.60 2.66; O 0.09 0.96 -2.77; O -2.15 1.91 -0.95; O 0.68 2.89 -0.67; Ga 0.73 0.86 2.85; O -2.94 -0.68 0.86; O 2.01 -1.84 1.65; Zn 1.84 0.27 -2.74; O -1.21 -3.22 0.12"}, "cell's_gap_eV": {"r²SCAN": 1.71, "HSE06": 2.87, "DD-PBE0": 3.94, "HISS": 3.82, "HSE06, relaxed": 2.92}, "calculated_static_permittivity_in_the_correction": 12.2, "charges": [{"charge": "+1", "starting_structures": "26", "hydrogen_is": "H on metal", "hydrogen": [{"nearest_O_Å": 2.633, "its_metals": "Ga at 1.60 Å (3 O), Zn at 1.99 Å (4 O)", "Bader_charge_e": -0.41}], "from_the_chosen_site_Å": 0.44, "film's_change": {"furthest_move": "Zn by 1.97 Å", "move_over_0.5_Å": "2 Zn, 1 Ga and 2 O", "bonds_broken": "1 In–O and 2 Zn–O", "bonds_made": "1 Ga–O and 4 Zn–O"}, "atoms_within_3.5_Å_xyz": "H 0.00 0.00 0.00; Ga -0.26 1.40 -0.73; Zn 0.70 -1.79 -0.51; O 2.43 -0.74 -0.70; O 0.31 1.10 -2.48; O -1.97 2.07 -0.63; O -0.77 0.79 2.76; O -0.69 -2.90 0.24; O 0.81 2.89 -0.33; O -2.83 -0.48 1.24; Zn 2.05 0.45 -2.42; Ga 3.04 -0.15 0.99; O 2.39 1.30 1.87; Ga 1.00 1.00 3.11; Zn -1.89 -2.40 1.65", "H's_wavenumbers_cm⁻¹": [1695, 753, 616], "formation_energy_eV": {"r²SCAN": 3.09, "HSE06": 3.18, "DD-PBE0": 3.68, "HISS": 3.92, "HSE06, relaxed": 3.2}, "of_which_the_images'_correction_in_r²SCAN_eV": 0.12, "a_lower_form_one_hop_away": {"hop": "from H on metal to a hydroxyl", "barrier_in_r²SCAN_eV": 0.83, "formation_energy_eV": {"r²SCAN": 2.95, "HSE06": 2.93, "DD-PBE0": 3.43, "HISS": 3.65, "HSE06, relaxed": 2.95}}, "to_add_for_a_free_energy_eV": {"for its O, against 0.2 bar of O₂": {"100 °C": -0.4}, "for its H, against 0.05 bar of H₂": {"100 °C": 0.3}, "note": "Those two gases can't be in equilibrium together. In H₂, water sets a far lower potential for O, which wasn't calculated."}}, {"charge": "0", "starting_structures": "10, of which 9 gave electrons to the conduction band", "hydrogen_is": "H on metal", "hydrogen": [{"nearest_O_Å": 2.594, "its_metals": "Ga at 1.65 Å (3 O), Zn at 1.76 Å (3 O)", "Bader_charge_e": -0.42}], "trapped_electrons": {"of_the_highest_filled_level": "Ga with 3 O has 23% (and gains 0.46 e), Zn with 3 O has 13% (and gains 0.24 e)", "closest_of_those_metals": "Ga–Zn at 2.69 Å, against 3.04 in the perfect film"}, "from_the_chosen_site_Å": 0.67, "film's_change": {"furthest_move": "Ga by 0.25 Å"}, "trapped_electrons'_Kohn–Sham_level_eV": {"r²SCAN": -0.18, "HSE06": -0.73, "DD-PBE0": -1.67, "HISS": -1.3, "HSE06, relaxed": -0.82}, "formation_energy_eV": {"r²SCAN": 4.91, "HSE06": 4.87, "DD-PBE0": 4.95, "HISS": 5.26, "HSE06, relaxed": 4.86}}, {"charge": "−1", "starting_structures": "70, of which 30 gave electrons to the conduction band, 4 trapped their charge elsewhere in the film and 3 went to another place or bonding", "hydrogen_is": "H on metal", "hydrogen": [{"nearest_O_Å": 2.283, "its_metals": "Zn at 1.54 Å (3 O), Ga at 1.74 Å (4 O)", "Bader_charge_e": -0.39}], "trapped_electrons": {"of_the_highest_filled_level": "In with 4 O has 19% (and gains 0.61 e), Ga with 3 O has 17% (and gains 0.58 e)", "closest_of_those_metals": "In–Ga at 2.76 Å, against 3.66 in the perfect film"}, "from_the_chosen_site_Å": 1.16, "film's_change": {"furthest_move": "O by 1.63 Å", "move_over_0.5_Å": "2 O and 1 Ga", "bonds_broken": "1 In–O", "bonds_made": "1 Ga–O"}, "atoms_within_3.5_Å_xyz": "H 0.00 0.00 0.00; Zn -1.06 -0.86 0.73; Ga 0.12 1.72 0.23; O 0.53 1.50 -1.64; O 1.01 1.15 1.91; O 2.79 -0.07 0.06; O -1.65 2.36 0.29; O -2.43 -1.37 -0.82; Zn 2.27 0.84 -1.63; O -0.88 -2.75 1.12; O 0.35 -2.58 -1.89; O -2.61 -0.28 1.85; Ga 2.76 0.48 1.83", "H's_wavenumbers_cm⁻¹": [1933, 996, 603], "trapped_electrons'_Kohn–Sham_level_eV": {"r²SCAN": -0.76, "HSE06": -1.45, "DD-PBE0": -2.41, "HISS": -2.06, "HSE06, relaxed": -1.49}, "formation_energy_eV": {"r²SCAN": 4.92, "HSE06": 4.57, "DD-PBE0": 4.17, "HISS": 4.53, "HSE06, relaxed": 4.54}, "of_which_the_images'_correction_in_r²SCAN_eV": 0.1, "to_add_for_a_free_energy_eV": {"for its O, against 0.2 bar of O₂": {"100 °C": -0.4}, "for its H, against 0.05 bar of H₂": {"100 °C": 0.33}, "note": "Those two gases can't be in equilibrium together. In H₂, water sets a far lower potential for O, which wasn't calculated."}}], "level_(+1/−1)_from_the_conduction_edge_eV": {"r²SCAN": 0.92, "HSE06": 0.69, "DD-PBE0": 0.24, "HISS": 0.3, "HSE06, relaxed": 0.67}, "that_level_with_the_lower_forms_one_hop_away_eV": {"r²SCAN": 0.98, "HSE06": 0.82, "DD-PBE0": 0.37, "HISS": 0.44, "HSE06, relaxed": 0.8}, "stable_charge_at_the_conduction_edge,_before_any_hop": {"r²SCAN": "+1", "HSE06": "+1", "DD-PBE0": "+1", "HISS": "+1", "HSE06, relaxed": "+1"}, "those_methods_agree_on_it": true, "notes": ["At charge +1, the film doesn't go back once the defect is undone, but in r²SCAN stays 0.26 eV over where it began.", "At charge 0, in r²SCAN, the highest filled level lies over the conduction edge or within 0.6 eV of it, so in a larger cell the band may take its electrons.", "At charge −1, a start whose charge was trapped further off, and so doesn't count as this defect's, lay 0.3 eV lower in the search."], "note_on_the_runs": "A run of rough relaxations has up to four, with the time of all and the steps of the longest.", "run_times": ["rough r²SCAN relaxations of a search, in our DFT code, 27 runs (171 atoms): 32 to 808 s each on 8 vCPUs (AMD EPYC).", "relaxations with a learned potential, and not DFT, 2 runs (171 atoms): 6 to 7 s each on one shared H100.", "rough r²SCAN relaxations of a search, in our DFT code, 27 runs (171 atoms): 132 to 2,891 s each on 4 vCPUs (AMD EPYC, Intel Xeon).", "r²SCAN relaxation and single point, in our DFT code, 5 runs (171 atoms): 171 to 956 s each on 8 vCPUs (AMD EPYC, Intel Xeon).", "single points in HSE06, DD-PBE0, HISS, with the search for lower states, in our DFT code, 2 runs (171 atoms): 41 to 49 s each on one H200.", "HSE06 relaxation and single point, in our DFT code, 2 runs (171 atoms): 22 to 24 s each on one H200.", "r²SCAN force constants by finite differences, in our DFT code, 3 runs (171 atoms): 231 to 702 s each on 8 vCPUs (AMD EPYC, Intel Xeon).", "single points in HSE06, DD-PBE0, HISS, with the search for lower states, in our DFT code, 2 runs (171 atoms): 54 to 204 s each on one H100.", "HSE06 relaxation and single point, in our DFT code, 2 runs (171 atoms): 27 to 84 s each on one H100.", "the molecule O₂ in each method, in our DFT code (2 atoms): 88 s on one H200.", "the molecule H₂ in each method, in our DFT code (2 atoms): 43 s on one H200.", "single points in r²SCAN, HSE06, DD-PBE0, HISS, with the search for lower states, in our DFT code (171 atoms): 123 s on one H200.", "single points in HSE06, with the search for lower states, in our DFT code (171 atoms): 39 s on one H200."]}